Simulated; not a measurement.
{"formula": "YAgO3", "space_group": "Pbcm", "property": "lattice thermal conductivity", "of": {"temperature_K": 300}, "method": {"name": "the phonons' Boltzmann equation by relaxation times, with three-phonon and isotope scattering, and wave-like tunnelling between branches, on forces from r²SCAN", "program": "The DFT code and phono3py 4.13, with our own scripts for the force constants", "known_error": "In our tests near 300 K, some in PBEsol, crystals that were too anharmonic for this method or had imaginary modes came out at 0.3 to 4 times the measured value."}, "notes": ["The crystal is taken as perfectly ordered, and any mixing of its elements on one kind of site, as in a solid solution, would usually lower the conductivity, and greatly if their masses differ widely.", "An element's sites are numbered in the order in which the structure lists them.", "Wavevectors q are in the reciprocal axes of the conventional cell.", "The remaining notes are on the crystal's structure and ground state.", "In our tests on oxides and fluorides of Cu or Ag that is beyond divalent, the gap in r²SCAN was typically 45 to 65% narrower than HSE06's, which may itself be too wide."], "caution": "Some of these results are doubtful; see the notes after them.", "structure": {"cell": {"a": 3.755, "b": 12.71, "c": 5.528}, "sites": [["Y", "4d", 0.2403, 0.0769, 0.25], ["Ag", "4d", 0.434, 0.8282, 0.25], ["O", "4c", 0.2935, 0.25, 0], ["O", "8e", 0.2444, 0.576, 0.5007]], "relaxed_in": "r²SCAN", "starting_structure": "a guess, made by putting other elements into a known structure and scaling its cell"}, "values": {"conductivity_W_per_m_K": null}, "ground_state": {"method": "r²SCAN", "program": "dft", "energy_above_hull_meV_per_atom": 29, "magnetic_order": "none"}, "notes_on_the_results": {"notes": ["The conductivity isn't settled, since the fitted force constants give imaginary phonons, among them one of 11i cm⁻¹ at q = (1/2, 0, 0) (in the Brillouin zone of Pbcm), with 67% of its kinetic energy on O (51% on O1 and 16% on O2) and 33% on Ag, so the crystal may be unstable at 0 K in this method, though the error from the fit or the k-points can be as large in a soft mode.", "With the imaginary modes simply left out, phono3py gives 2.9 W/(m K) at 300 K, as a mean over directions, with principal values from 2.1 to 4.2. That is by relaxation times and tunnelling, and without four-phonon scattering. It may be far off, and counts as no value. In our test in DFT, five real crystals with modes of up to 110i cm⁻¹ came out at 0.3 to 1.9 times their measured conductivities.", "In its harmonic spectrum, by frozen waves, a mode at Γ or on the zone's boundary is too soft, beside the calculation's noise, to be sure of its frequency or that it's real."]}, "run_times": {"this_property": ["Drawing of randomly displaced supercells: 3 s on 4 vCPUs (AMD EPYC).", "r²SCAN single point, 74 runs: from 9 s (60 atoms, 10 k-points) to 39 s (100 atoms, 12 k-points) on 16 vCPUs, summing to 25 min.", "r²SCAN DFPT permittivity and Born charges with their ground state (20 atoms, 64 k-points, further k-points of its own for the field's response): 28 s on 16 vCPUs (AMD EPYC).", "phono3py, harmonic phonons, after a fit of force constants to given forces (20 atoms, 351 q-points): 79 s on 16 vCPUs (AMD EPYC).", "phono3py, phonon Boltzmann transport by relaxation times with three-phonon scattering, after a fit of force constants to given forces (20 atoms, 351 q-points): 3.3 min on 16 vCPUs (AMD EPYC).", "Together these used 8.1 vCPU-hours."]}}